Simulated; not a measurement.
{"material": "amorphous SiO₂/largely crystalline HfO₂ with an oxide layer of 75% Dy and 25% Sn", "family": "dipole layers between amorphous silica and largely crystalline hafnia", "design": {"dopant": "Dy", "codopant": "Sn", "share": 25}, "added_cations_1e14_per_cm2": {"Dy": 5.44, "Sn": 1.81}, "method": "Learned potentials made this structure. NEP89 quenched the two films, and PET-MAD relaxed them, and then, with every mass set to 25 u, melted the middle of the stack at 5000 K, held it at 3200 K for 4.5 ps, cooled it to 1400 K in 9 ps and then to 100 K, and relaxed it. r²SCAN in our DFT code at 500 eV (PAW, Γ point, dipole correction) then relaxed it for up to 12 steps, towards 0.12 eV/Å. Atoms tagged 0 stayed where the potentials put them, and those tagged 2 moved as one body. The undoped stacks' and crystalline oxides' values were calculated beforehand in our DFT code, with the same PAW files. A threshold shift is the vacuum step of a blank, which is the same stack with a layer of HfO₂, less this stack's. The learned potential is poor for open 4f shells, so it melted Y in place of Dy, and only the DFT relaxation tells the two apart. There Dy is trivalent, with its 4f electrons held in the core, so their levels are left out of the gap.", "check_against_measurements": "This method missed its check: for six elements, differences between mean shifts were 0.32 V off, where 0.25 was allowed and predicting no change gives 0.44. That supports a large change's direction, and not its size. The other quantities are unchecked. Measured with Dy alone, in other stacks: about −0.25 V from a 1 nm cap, of which an unknown share reached the interface (Van Elshocht et al., Journal of Vacuum Science and Technology B 27, 209, 2009). No measured shift was compared for Sn.", "limits": "There is no silicon channel, gate metal or fixed charge, and the layer was put at the interface by hand. The potentials have no explicit long-range electrostatics. PET-MAD's energies favour large dipoles more than r²SCAN's do, so it probably exaggerates differences between layers. The slab's free faces can set its gap. The melt's height is fixed by an assumed volume for each oxide, which the added thickness mostly repeats.", "note": "This is one small glass. Its step scatters from glass to glass by 0.6 to 1.2 V, depending on the layer, so only the mean of many is a prediction. A state's shares are as our DFT code divides it among the atoms, and another division would give other shares.", "caution": "Some of these results are doubtful; see the notes after them.", "zero_of_the_shifts": "The blank only adds HfO₂ to HfO₂, which should shift nothing, yet its vacuum step lies 0.26 ± 0.05 V from that of the stack with no layer, for an unknown cause. So the zero of these shifts is unsure by about that much, and those from the blank were mostly more negative than the measured ones. This layer's mean shift is negative from the blank and positive from the stack with no layer, so the calculation doesn't show which way it moves a threshold.", "threshold_shift_of_all_cells_V": {"mean": -0.245, "standard_error": 0.073, "cells": 123, "mean_from_the_stack_with_no_layer": 0.01}, "r2SCAN": {"vacuum_step_hafnia_less_silica_eV": -1.103, "slab_gap_eV": 2.824, "highest_filled_state_shares": {"Si": 0.0, "O": 0.95, "Hf": 0.05, "Sn": 0.0, "Dy": 0.0}, "lowest_empty_state_shares": {"Si": 0.01, "O": 0.57, "Hf": 0.05, "Sn": 0.33, "Dy": 0.04}, "threshold_shift_V": -1.298, "largest_force_left_eV_per_angstrom": 0.099, "dopants": {"Dy": {"effective_coordination_number": 5.46, "oxygen_bond_angstrom": 2.283, "share_of_its_oxygens_on_Si": 0.29, "share_of_its_oxygens_on_Hf": 0.57}, "Sn": {"effective_coordination_number": 4.49, "oxygen_bond_angstrom": 2.007, "share_of_its_oxygens_on_Si": 0.44, "share_of_its_oxygens_on_Hf": 0.33}}, "Si_O_Si_bridges": 44, "oxygens_on_one_Si": 8, "O_O_bonds": 0}, "structure_from_the_learned_potentials": {"cell_angstrom": [10.5, 10.5, 29.0], "elements": "Si O O O O O Si Si Si O O Si O O O O Si O Si O O Si Si O O O Si O O Si O O Si Si O Si O Si O O Si Si Si O O O O O Si O O O O O O O O O Si O O O Si O Si O Si O O O Si O Hf Hf Hf O O O O O O O O O O O O Hf Hf Hf O O Hf Hf Hf O Hf Hf O Hf Hf O O O O O Hf O O O Hf Hf O Hf O O O Hf O Hf O O O O O O O O Hf O O O O O O Hf Hf Hf O Hf O O O O O O O Sn Dy Dy O Dy Dy O O O Dy O Sn O O O O O Dy", "tags": "111000101110100101011000000101000111100011001001010100101011011010010101222211222112211111121122212121211122111121112212211112222212212122211122111111111111111111111", "positions_angstrom": [[9.23, 5.558, 11.183], [9.051, 4.978, 9.712], [6.233, 8.108, 11.373], [1.648, 9.165, 5.552], [3.771, 7.743, 5.174], [7.476, 1.032, 5.815], [2.17, 2.273, 13.257], [8.667, 5.42, 8.228], [6.619, 4.383, 12.066], [3.845, 9.445, 11.9], [7.011, 1.343, 9.916], [5.131, 8.196, 5.961], [0.628, 9.149, 12.196], [7.151, 5.95, 8.108], [3.136, 3.356, 7.117], [8.61, 9.554, 11.799], [9.757, 3.975, 6.206], [1.43, 6.733, 15.141], [4.71, 3.02, 7.089], [6.521, 3.876, 10.536], [1.79, 4.225, 9.423], [0.182, 9.459, 6.168], [2.316, 7.725, 5.87], [6.136, 0.165, 7.837], [9.752, 8.157, 5.831], [8.655, 4.036, 7.394], [6.038, 0.501, 6.278], [5.207, 9.984, 9.964], [9.465, 2.635, 5.401], [1.675, 4.357, 11.058], [4.958, 1.707, 6.151], [1.26, 6.576, 5.451], [10.224, 6.617, 6.016], [4.773, 8.717, 10.832], [3.784, 2.61, 13.595], [5.852, 2.483, 10.037], [9.924, 1.148, 12.536], [5.891, 5.716, 7.119], [1.317, 1.88, 8.419], [0.708, 3.971, 6.923], [6.606, 10.383, 9.304], [3.923, 5.724, 12.81], [0.189, 0.71, 8.578], [9.818, 6.382, 7.587], [8.715, 7.091, 11.1], [0.458, 9.828, 7.744], [9.933, 0.17, 5.452], [4.877, 2.046, 11.281], [9.016, 1.282, 6.168], [1.753, 2.904, 11.787], [6.062, 6.858, 5.945], [10.428, 0.269, 10.113], [9.345, 1.273, 7.789], [4.539, 5.926, 8.011], [3.892, 7.676, 9.883], [2.402, 7.455, 7.48], [9.142, 4.442, 15.236], [9.585, 5.311, 5.278], [5.162, 1.976, 12.888], [2.927, 5.213, 11.633], [4.741, 8.423, 7.532], [3.584, 7.262, 13.229], [10.07, 10.314, 11.67], [5.104, 2.772, 8.634], [7.793, 8.442, 10.972], [5.697, 9.625, 5.455], [1.774, 3.389, 7.988], [0.265, 5.123, 11.572], [5.662, 4.224, 6.52], [5.508, 0.652, 13.652], [3.788, 7.325, 8.287], [7.674, 9.166, 9.489], [4.3, 4.608, 23.386], [7.8, 9.86, 23.404], [6.049, 1.943, 22.289], [7.8, 0.828, 22.012], [2.566, 7.431, 20.144], [9.514, 4.776, 19.998], [6.051, 8.566, 23.773], [4.301, 3.355, 21.801], [7.803, 8.61, 21.819], [9.897, 7.588, 19.909], [5.704, 5.124, 16.407], [6.047, 5.755, 23.819], [6.046, 0.509, 23.825], [4.823, 10.086, 17.727], [0.546, 5.243, 18.086], [2.621, 6.082, 18.525], [5.916, 6.277, 18.155], [7.926, 8.666, 16.499], [4.204, 7.349, 17.743], [4.3, 0.827, 22.004], [9.293, 6.316, 18.548], [0.646, 3.554, 19.635], [4.299, 9.862, 23.401], [0.799, 0.829, 22.005], [0.799, 4.609, 23.392], [8.005, 3.419, 19.774], [4.302, 8.607, 21.818], [6.09, 1.04, 18.367], [7.798, 4.607, 23.39], [2.34, 4.639, 19.901], [2.55, 0.512, 23.822], [9.57, 7.173, 16.624], [5.842, 1.996, 16.294], [2.348, 2.148, 20.075], [2.551, 7.198, 22.298], [9.546, 3.316, 23.765], [9.583, 2.192, 20.172], [2.838, 5.014, 16.769], [4.058, 3.41, 19.815], [1.09, 8.82, 19.657], [9.553, 8.568, 23.775], [4.623, 8.955, 19.585], [7.608, 4.919, 18.358], [7.979, 2.259, 18.098], [7.8, 6.083, 22.006], [9.549, 1.946, 22.293], [4.564, 5.078, 18.986], [9.551, 7.199, 22.3], [2.551, 5.756, 23.819], [9.015, 1.852, 15.652], [0.55, 10.32, 18.297], [1.49, 7.809, 17.887], [2.791, 9.988, 19.523], [2.551, 3.316, 23.757], [0.795, 3.356, 21.807], [9.551, 0.511, 23.826], [2.55, 1.945, 22.288], [7.799, 3.356, 21.804], [7.559, 7.486, 18.029], [9.549, 5.756, 23.819], [0.801, 6.08, 22.005], [2.956, 1.288, 16.303], [0.8, 8.606, 21.818], [9.522, 0.961, 17.296], [0.8, 9.863, 23.4], [6.05, 7.198, 22.298], [6.048, 3.314, 23.758], [2.36, 1.053, 18.189], [5.764, 7.315, 20.015], [2.13, 0.694, 13.364], [4.301, 6.081, 22.001], [2.55, 8.568, 23.772], [6.192, 8.613, 15.62], [0.687, 2.376, 17.903], [4.2, 2.188, 18.29], [2.369, 9.216, 13.101], [3.769, 6.818, 15.487], [9.508, 2.771, 13.76], [8.226, 4.774, 12.261], [4.07, 3.343, 15.925], [7.453, 3.623, 16.349], [9.806, 9.703, 15.959], [6.081, 2.593, 20.017], [7.785, 10.336, 17.578], [0.682, 4.839, 15.852], [2.631, 9.035, 15.138], [0.739, 8.316, 16.099], [5.493, 5.507, 12.321], [3.82, 5.014, 14.265], [5.895, 10.383, 19.973], [6.402, 3.127, 13.126], [1.211, 3.115, 14.315], [4.693, 10.441, 15.546]]}, "structure_after_r2SCAN": {"cell_angstrom": [10.5, 10.5, 29.0], "elements": "Si O O O O O Si Si Si O O Si O O O O Si O Si O O Si Si O O O Si O O Si O O Si Si O Si O Si O O Si Si Si O O O O O Si O O O O O O O O O Si O O O Si O Si O Si O O O Si O Hf Hf Hf O O O O O O O O O O O O Hf Hf Hf O O Hf Hf Hf O Hf Hf O Hf Hf O O O O O Hf O O O Hf Hf O Hf O O O Hf O Hf O O O O O O O O Hf O O O O O O Hf Hf Hf O Hf O O O O O O O Sn Dy Dy O Dy Dy O O O Dy O Sn O O O O O Dy", "tags": "111000101110100101011000000101000111100011001001010100101011011010010101222211222112211111121122212121211122111121112212211112222212212122211122111111111111111111111", "positions_angstrom": [[9.16, 5.674, 11.179], [9.017, 5.043, 9.728], [6.148, 8.232, 11.422], [1.648, 9.165, 5.552], [3.771, 7.743, 5.174], [7.476, 1.032, 5.815], [2.065, 2.415, 13.203], [8.667, 5.42, 8.228], [6.508, 4.519, 12.01], [3.688, 9.657, 11.722], [6.996, 1.395, 9.936], [5.131, 8.196, 5.961], [0.459, 9.273, 12.252], [7.151, 5.95, 8.108], [3.136, 3.356, 7.117], [8.489, 9.678, 11.848], [9.757, 3.975, 6.206], [1.205, 7.026, 14.978], [4.71, 3.02, 7.089], [6.487, 3.949, 10.502], [1.706, 4.284, 9.37], [0.182, 9.459, 6.168], [2.316, 7.725, 5.87], [6.136, 0.165, 7.837], [9.752, 8.157, 5.831], [8.655, 4.036, 7.394], [6.038, 0.501, 6.278], [5.182, 10.047, 9.926], [9.465, 2.635, 5.401], [1.59, 4.463, 10.989], [4.958, 1.707, 6.151], [1.26, 6.576, 5.451], [10.224, 6.617, 6.016], [4.698, 8.813, 10.811], [3.682, 2.743, 13.555], [5.836, 2.534, 10.042], [9.806, 1.325, 12.464], [5.891, 5.716, 7.119], [1.317, 1.88, 8.419], [0.708, 3.971, 6.923], [6.594, 10.44, 9.311], [3.79, 5.894, 12.649], [0.189, 0.71, 8.578], [9.818, 6.382, 7.587], [8.646, 7.2, 11.117], [0.458, 9.828, 7.744], [9.933, 0.17, 5.452], [4.832, 2.156, 11.271], [9.016, 1.282, 6.168], [1.697, 3.024, 11.718], [6.062, 6.858, 5.945], [10.373, 0.296, 10.108], [9.345, 1.273, 7.789], [4.539, 5.926, 8.011], [3.884, 7.711, 9.874], [2.402, 7.455, 7.48], [9.03, 4.787, 15.036], [9.585, 5.311, 5.278], [5.081, 2.13, 12.884], [2.835, 5.372, 11.454], [4.741, 8.423, 7.532], [3.493, 7.455, 13.007], [9.944, 10.452, 11.675], [5.104, 2.772, 8.634], [7.711, 8.543, 11.014], [5.697, 9.625, 5.455], [1.774, 3.389, 7.988], [0.188, 5.21, 11.567], [5.662, 4.224, 6.52], [5.433, 0.794, 13.617], [3.788, 7.325, 8.287], [7.646, 9.216, 9.512], [4.021, 5.242, 23.13], [7.521, 10.494, 23.148], [5.77, 2.577, 22.034], [7.521, 1.462, 21.756], [2.295, 8.021, 19.897], [9.241, 5.373, 19.754], [5.772, 9.2, 23.518], [4.022, 3.989, 21.546], [7.524, 9.244, 21.563], [9.626, 8.159, 19.678], [5.454, 5.692, 16.146], [5.768, 6.389, 23.563], [5.767, 1.143, 23.57], [4.717, 10.537, 17.522], [0.318, 5.808, 17.868], [2.377, 6.658, 18.3], [5.668, 6.878, 17.889], [7.678, 9.139, 16.278], [3.901, 7.841, 17.447], [4.021, 1.461, 21.748], [9.041, 6.871, 18.318], [0.39, 4.17, 19.394], [4.02, 10.496, 23.145], [0.52, 1.463, 21.749], [0.52, 5.243, 23.136], [7.732, 4.008, 19.51], [4.023, 9.241, 21.562], [5.86, 1.599, 18.107], [7.519, 5.242, 23.134], [2.111, 5.222, 19.674], [2.271, 1.146, 23.566], [9.241, 7.633, 16.335], [5.634, 2.504, 16.106], [2.065, 2.749, 19.826], [2.272, 7.832, 22.043], [9.267, 3.95, 23.509], [9.322, 2.811, 19.912], [2.654, 5.4, 16.646], [3.816, 3.988, 19.548], [0.794, 9.386, 19.421], [9.274, 9.202, 23.519], [4.385, 9.585, 19.388], [7.36, 5.48, 18.065], [7.734, 2.811, 17.848], [7.521, 6.717, 21.75], [9.27, 2.58, 22.038], [4.388, 5.668, 18.8], [9.272, 7.833, 22.044], [2.272, 6.39, 23.563], [8.705, 2.244, 15.407], [0.215, 10.95, 18.204], [1.159, 8.359, 17.659], [2.524, 10.552, 19.235], [2.272, 3.95, 23.501], [0.516, 3.99, 21.552], [9.272, 1.145, 23.57], [2.271, 2.579, 22.032], [7.52, 3.99, 21.548], [7.35, 8.06, 17.878], [9.27, 6.39, 23.564], [0.522, 6.715, 21.75], [2.687, 1.61, 16.14], [0.521, 9.24, 21.562], [9.229, 1.454, 17.09], [0.521, 10.497, 23.144], [5.771, 7.832, 22.042], [5.77, 3.948, 23.503], [2.021, 1.614, 18.01], [5.494, 7.943, 19.745], [2.05, 0.834, 13.272], [4.022, 6.715, 21.745], [2.271, 9.202, 23.516], [5.914, 8.874, 15.506], [0.429, 3.016, 17.598], [3.908, 2.72, 18.032], [2.27, 9.354, 12.958], [3.651, 7.065, 15.296], [9.402, 3.057, 13.596], [8.119, 4.901, 12.226], [3.808, 3.648, 15.792], [7.211, 4.153, 16.069], [9.631, 10.155, 15.794], [5.816, 3.193, 19.748], [7.524, 10.848, 17.334], [0.54, 5.085, 15.74], [2.525, 9.243, 14.961], [0.464, 8.648, 15.812], [5.375, 5.638, 12.217], [3.565, 5.204, 14.085], [5.612, 11.038, 19.787], [6.287, 3.315, 13.117], [1.099, 3.287, 14.221], [4.343, 10.677, 15.401]]}, "notes_on_the_results": {"known_limit": "Where our DFT code holds a lanthanide's 4f shell in the core, it uses pslibrary's PAW files with an added f projector. That projector was set by agreement with VASP, so a repeat in VASP isn't wholly independent. "}, "run_times": ["melt and quench of 2 cells with the learned potential PET-MAD, 64 runs (165 atoms): 2,145 to 5,283 s each on 4 vCPUs (AMD EPYC, Intel Xeon).", "r²SCAN relaxation in our DFT code, 126 runs (165 atoms): 118 to 1,327 s each on 16 vCPUs (AMD EPYC, Intel Xeon).", "HSE06 single point in our DFT code, 4 runs (165 atoms): 868 to 1,175 s each on 16 vCPUs (AMD EPYC, Intel Xeon)."]}